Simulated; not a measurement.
{"formula": "KPrPdO3", "space_group": "C2/m", "property": "refractive index and optical absorption", "method": {"name": "r²SCAN by independent particles, moved to HSE06's gap, without excitons, local fields, phonons or spin–orbit coupling", "program": "our DFT code"}, "notes": ["The onsets share the error of HSE06's gap. We have no test on such crystals, and in our tests on nine compounds of Pd, Pt or Ir without moments, none an oxide, fluoride or chloride, HSE06 missed the measured gap by 0.3 eV on average, either way.", "Coordinates of k are in the reciprocal axes of the conventional cell.", "The remaining notes are on the crystal's structure and ground state.", "Pr is calculated as trivalent, with its 4f electrons held in the core, so their moment and levels are left out. Its PAW file is pslibrary's, regenerated with an added f projector that was set by agreement with VASP.", "Pr's filled 4f level can really lie above the anions' bands, and narrow the gap greatly."], "caution": "Some of these results are doubtful; see the notes after them.", "values": {"refractive_index_at_long_wavelengths": 2.15, "electronic_permittivity": 4.62, "refractive_index_at_589_nm": 2.25, "refractive_index_at_589_nm_by_polarisation": {"at 3° from c": 2.03, "nearly perpendicular to the bc plane": 2.3, "along b": 2.41}, "birefringence_at_long_wavelengths": 0.283, "birefringence_at_589_nm": 0.376, "abbe_number": null, "onset_of_direct_absorption_at_1_per_μm_eV": 3.33, "onset_above_band_gap_eV": 1.01, "onset_of_direct_absorption_at_10_per_μm_eV": 3.45, "direct_absorption_at_589_nm_per_μm": 0, "efficiency_of_an_ideal_solar_cell_0.5_μm_thick_by_direct_absorption_percent": 3.9}, "structure": {"cell": {"a": 13.348, "b": 3.966, "c": 7.435, "beta": 105.3}, "sites": [["K", "4i", 0.1425, 0, 0.0652], ["Pr", "4i", 0.1495, 0, 0.5806], ["Pd", "4i", 0.4939, 0, 0.7279], ["O", "4i", 0.0064, 0, 0.3028], ["O", "4i", 0.3332, 0, 0.6359], ["O", "4i", 0.3484, 0, 0.2157]], "relaxed_in": "r²SCAN", "starting_structure": "a measured one from the Crystallography Open Database"}, "ground_state": {"method": "r²SCAN", "program": "our DFT code", "energy_above_hull_meV_per_atom": 0, "magnetic_order_without_4f_moments": "none"}, "notes_on_the_results": {"notes": ["Every transition is moved up by 1.39 eV, which makes the least direct gap 2.56 eV, as in HSE06. The band gap in HSE06 is 2.32 eV, and without phonons nothing is absorbed between the two.", "The transition across r²SCAN's least direct gap, at the zone-boundary point k = (1, 0, 0), is forbidden or nearly so: its Kane energy 2|p|²/m is under 0.01 eV. The first transition at that point whose mean Kane energy is 1 eV or more lies 1.19 eV higher.", "Direct absorption that is under 1 per μm, but can still matter in a thick piece, begins at the least direct gap of 2.56 eV.", "Some polarisation reaches 1 per μm at 2.79 eV, and at 3.42 eV all of them do, a spread of 0.62 eV. The first polarisation lies at 16° from a and the last nearly perpendicular to the ab plane, 81° apart. In between, the strongest absorption falls back to 1.1 per μm, at 3.14 eV.", "Up to 10 eV, the mean ε₂, smoothed, has peaks of 4.0 at 4.8 eV and 6.7 at 7.0 eV.", "The mean index rises by 0.0947 from 656 to 486 nm, for an Abbe number of 13.2, which doesn't count, since the crystal absorbs at or near those wavelengths.", "Sunlight (AM1.5G) offers 8.6 mA/cm² above the band gap of 2.32 eV, of which a film 500 nm thick on a mirror, with no reflection at its front, absorbs 2.1 by direct transitions. With only the radiative loss of a perfect absorber with that gap, a film's efficiency would be 3.9%. That is as uncertain as the absorption near the edge.", "The shift exceeds the gap that it corrects, so the strength of the absorption near the edge is uncertain. The 4f electrons of Pr are held in the core, so every transition from or to them is missing, and the real crystal can absorb light below these onsets.", "The remaining notes are on the crystal's structure and ground state.", "In our tests on compounds of Rh, Ir, Pd, Pt or Au with oxygen or a halogen, so narrow a gap in r²SCAN was typically 45 to 65% narrower than HSE06's, which may itself be too wide."], "on_the_method": {"known_error": "We have no test with 4f electrons held in the core, and in our tests on 54 other crystals with direct gaps over 1.2 eV, it missed the refractive index measured below the gap by 3% on average."}}, "run_times": {"this_property": ["Our DFT code, HSE06 single point with band energies (12 atoms, 80 k-points, bands at 4 k-points): 1.9 min on 16 vCPUs (AMD EPYC).", "Our DFT code, r²SCAN single point with independent-particle optics, 2 runs (12 atoms, 200 k-points): 29 s (1 k-point for the optics, 37 empty bands) and 11 min (60 empty bands) on 4 vCPUs (AMD EPYC).", "Together these used 75 vCPU-minutes."]}}